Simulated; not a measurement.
{"formula": "Ca2Ag2US6", "space_group": "C2/m", "property": "electric field gradients and quadrupole couplings", "method": {"name": "r²SCAN+rVV10", "program": "dft", "known_error": "In our tests on 74 crystals, 83 quadrupole couplings of various elements lay typically 10% from the measured ones, and within 25% four times in five, though small ones can be far off."}, "notes": ["The gradients are for atoms at rest. Vzz is the tensor's principal value of largest size. A coupling is the size of eQVzz/h, for the isotope's tabulated quadrupole moment Q (Stone, IAEA, INDC(NDS)-0833, 2021). A site's number counts its element's sites in the structure's order.", "Spin–orbit coupling is left out, which can move the gradients at and beside U. In our tests it moved some heavy elements' by next to nothing, and Bi's in Bi₂Se₃ by over half.", "The remaining notes are on the crystal's structure and ground state.", "r²SCAN+rVV10 puts Cu's and Ag's filled d levels too high, so such a compound's gap is typically 0.6 to 1.1 eV too narrow, and can close.", "With spin–orbit coupling a gap in r²SCAN+rVV10 is usually too narrow, so it needn't be nearer the real one than the gap without."], "caution": "Some of these results are doubtful; see the notes after them.", "structure": {"cell": {"a": 7.019, "b": 12.079, "c": 6.309, "beta": 103.18}, "sites": [["Ag", "4g", 0, 0.1276, 0], ["Ca", "4h", 0, 0.3321, 0.5], ["U", "2c", 0, 0, 0.5], ["S", "4i", 0.262, 0, 0.2759], ["S", "8j", 0.2043, 0.1547, 0.732]], "relaxed_in": "r²SCAN+rVV10", "starting_structure": "a calculated one from the Alexandria database"}, "values": {"sites": {"Ag": {"Vzz_1e21_V_per_m2": -9.67, "asymmetry": 0.63}, "Ca": {"Vzz_1e21_V_per_m2": 1.19, "asymmetry": 0.55, "isotope": "43Ca", "quadrupole_coupling_size_MHz": 1.17, "highest_NQR_line_MHz": 0.243}, "U": {"Vzz_1e21_V_per_m2": null}, "S1": {"Vzz_1e21_V_per_m2": 3.04, "asymmetry": 0.62, "Vzz_axis": "at 84° to its shortest bond (to U)", "isotope": "33S", "quadrupole_coupling_size_MHz": 5.11, "highest_NQR_line_MHz": 2.71}, "S2": {"Vzz_1e21_V_per_m2": 3.75, "asymmetry": 0.87, "Vzz_axis": "towards a neighbouring Ag", "isotope": "33S", "quadrupole_coupling_size_MHz": 6.3, "highest_NQR_line_MHz": 3.53}}}, "ground_state": {"method": "r²SCAN+rVV10", "program": "dft", "energy_above_hull_meV_per_atom": 63, "magnetic_order": "none"}, "notes_on_the_results": {"notes": ["In 10²¹ V/m², Vzz comes out as +22.3 (asymmetry 0.62) at U. That isn't given as a value, since the f shell may be partly filled, and this calculation can't be relied on for which of its orbitals are filled.", "By Löwdin's projections, S1's p orbital along the axis of Vzz holds 1.55 electrons, and the two across it 1.55 each on average; S2's p orbital along the axis of Vzz holds 1.55 electrons, and the two across it 1.56 each on average. These counts move charge from anions to cations, so they compare only between sites with like neighbours, and to about 0.03 electron. In our tests an imbalance of under 0.2 electron followed the gradient poorly.", "Where the asymmetry is near 1, Vzz's sign and axis say little."]}, "run_times": {"this_property": ["r²SCAN+rVV10 single point with electric field gradients (11 atoms, 135 k-points): 13 s on 16 vCPUs (Intel Xeon).", "r²SCAN+rVV10 single point (11 atoms, 135 k-points): 7 s on 16 vCPUs (AMD EPYC).", "Together these used 5.3 vCPU-minutes."]}}